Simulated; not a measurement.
{"formula": "Ti2Cr3Si", "space_group": "R-3m", "property": "plasma frequency and Fermi velocity", "method": {"name": "r²SCAN", "program": "The DFT code and BoltzTraP2 26.3.1", "known_error": "In our tests on 28 metals, its plasma frequencies missed the measured ones by 13% in the median and were mostly too high, most of all in the magnets Fe and FeSn, at 1.7 and 2.6 times the measured."}, "notes": ["BoltzTraP2 interpolated the bands from 288 irreducible k-points. The sums over the Fermi surface are at 300 K, without spin–orbit coupling. The plasma frequency is Drude's, unscreened. All electrons are taken to have one mean free path λ, which isn't calculated. Correlations that make electrons heavier are left out.", "The remaining notes are on the crystal's structure and ground state.", "r²SCAN puts the magnetic metals Cr, Fe and Co too low in energy beside many of their compounds, so one that has been made can seem unstable, most of all where that element is among its competing phases."], "caution": "The crystal's structure or ground state is in some doubt; see the notes after the results.", "values": {"plasma_frequency_eV": 4.02, "rms_fermi_velocity_1e5_m_per_s": 3.0, "resistivity_times_mean_free_path_1e-16_ohm_m2": 9.86, "lowest_plasma_frequency_eV": 3.91, "highest_plasma_frequency_eV": 4.07, "resistivity_times_mean_free_path_along_best_axis_1e-16_ohm_m2": 9.61, "resistivity_times_mean_free_path_along_worst_axis_1e-16_ohm_m2": 10.4}, "structure": {"cell": {"a": 4.744, "c": 12.212}, "sites": [["Ti", "6c", 0, 0, 0.3775], ["Cr", "9d", 0.5, 0, 0.5], ["Si", "3a", 0, 0, 0]], "relaxed_in": "r²SCAN", "starting_structure": "a calculated one from the Alexandria database"}, "ground_state": {"method": "r²SCAN", "program": "dft", "energy_above_hull_meV_per_atom": 168, "magnetic_order": "none"}, "notes_on_the_results": {"notes": ["The plasma frequency is 4.07 eV in the ab plane and 3.91 along c, with a root mean square of 4.02. On their own k-mesh, these sums have 0.90 states per eV and atom at the Fermi level.", "The resistivity times λ is 9.61 × 10⁻¹⁶ Ω m² in the ab plane and 10.4 along c, with a harmonic mean of 9.86.", "The remaining notes are on the crystal's structure and ground state.", "Another structure of this formula, one from the Materials Project in space group P6_3/mmc, lies 27 meV per atom below the crystal."]}, "run_times": {"this_property": ["r²SCAN single point with band energies, 3 runs (6 atoms, 9×9×9 k-mesh): from 11 s (bands at 111 k-points) to 37 s (bands at 320 k-points) on 4 vCPUs, summing to 79 s.", "BoltzTraP2, band interpolation and Boltzmann transport, 2 runs (6 atoms, 6 bands): 4 s (111 irreducible k-points) and 4 s (288 irreducible k-points) on 4 vCPUs (Intel Xeon).", "Together these used 5.8 vCPU-minutes."]}}